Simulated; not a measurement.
{"formula": "Sr3SnS4", "space_group": "I4/mmm", "property": "band gap under pressure", "method": {"name": "r²SCAN+rVV10, from cells of slightly less and more volume with the shape and atoms relaxed, at 0 K", "program": "dft", "known_error": "In our tests of r²SCAN on nine mostly stiff crystals without moments, the gap's dE/d ln V was on average 1.0 eV from the measured one and its dE/dP 7 meV per GPa, though a soft crystal's error per GPa can be many times that."}, "notes": ["The slopes leave out spin–orbit coupling, which can change them.", "The remaining notes are on the crystal's structure and ground state.", "The gap in r²SCAN+rVV10 is typically 20 to 30% too narrow, by our tests.", "With spin–orbit coupling a gap in r²SCAN+rVV10 is usually too narrow, so it needn't be nearer the real one than the gap without."], "values": {"gap_slope_with_pressure_meV_per_GPa": -49.8, "gap_slope_with_log_volume_eV": 2.79, "least_direct_gap_slope_with_log_volume_eV": 2.69, "hydrostatic_bulk_modulus_GPa": 56.1}, "structure": {"cell": {"a": 5.963, "c": 11.948}, "sites": [["Sr", "2a", 0, 0, 0], ["Sr", "4d", 0, 0.5, 0.25], ["Sn", "2b", 0, 0, 0.5], ["S", "4c", 0, 0.5, 0], ["S", "4e", 0, 0, 0.2518]], "relaxed_in": "r²SCAN+rVV10", "starting_structure": "a calculated one from the Alexandria database"}, "ground_state": {"method": "r²SCAN+rVV10", "program": "dft", "energy_above_hull_meV_per_atom": 32, "band_gap_eV": 1.13, "band_gap_with_spin_orbit_eV": 1.03, "magnetic_order": "none"}, "notes_on_the_results": {"notes": ["With 2% less and more volume (steps of 0.02 in ln V), and the shape and atoms relaxed, the pressure changes by +1.17 and −1.07 GPa, which is a bulk modulus of 56.1 GPa. Each 1% of volume changes a by 0.33% and c by 0.34%.", "The r²SCAN+rVV10 gap changes by −57 meV when squeezed and by +54 meV when stretched, so dE/d ln V is 2.79 eV and dE/dP is −49.8 meV per GPa.", "The least direct gap changes by −55 meV when squeezed and by +52 meV when stretched, so its dE/d ln V is 2.69 eV and its dE/dP is −47.9 meV per GPa."]}, "run_times": {"this_property": ["r²SCAN+rVV10 relaxation in a fixed cell, 5 runs (8 atoms, 200 k-points): from 6 s (1 step) to 12 s (2 steps) on 16 vCPUs (AMD EPYC), summing to 38 s.", "r²SCAN+rVV10 single point with band energies, 3 runs (8 atoms, 75 k-points, bands at 38 k-points): 10 to 13 s each on 4 vCPUs (AMD EPYC), summing to 35 s.", "Together these used 12 vCPU-minutes."]}}